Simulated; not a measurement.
{"material": "amorphous Hf₅₀Si₂₄Ba₁₅Ti₁₁ oxide", "nominal_atomic_percent": {"Ba": 5.26, "Hf": 17.54, "O": 64.91, "Si": 8.42, "Ti": 3.86}, "how_its_cells_were_made": "The learned potential PET-MAD-S 1.6 cooled 6 melts of about 99 atoms (starting temperature 4300 to 4500 K) at 94 to 98 K/ps, with its pressure corrected to DFT's, to 45% of their starting temperature, and then to 300 K in a few ps. VASP, in r²SCAN+rVV10 without spin, then relaxed each glass's atoms and volume at 0 K. Springs kept the hot anions from pairing. So fast a quench leaves more disorder than a real glass has, and the composition may really crystallise or unmix.", "cells": 6, "density": {"method": "The volume that VASP's r²SCAN+rVV10 gave after the learned potential's quench.", "known_error": "It was 4% from the measured density (root mean square) in 45 oxide glasses and dense films.", "g_per_cm3": 6.32}, "thermal_conductivity": {"method": "Calculated by the harmonic theory of Allen and Feldman, in r²SCAN+rVV10 without spin, by our plane-wave PAW DFT code. That relaxed each cell's atoms again at its volume, to 0.003 eV/Å, and found its force constants by perturbation theory, at 500 eV and Γ. They were interpolated to 4×4×4 wavevectors, with the long-ranged forces of the Born charges. A mode's diffusivity sums its couplings to the others by the heat flux, and we gave that sum's delta function a Gaussian's standard deviation of 1.1 to 1.2 meV, which is four spacings of the lower half of the modes. The modes have Bose–Einstein statistics, and the structure is frozen at every temperature. Anharmonicity, the long free paths of sound waves, any electrons' heat and a film's interfaces are left out.", "known_error": "It usually reads low, and it failed its check on films. For about 55 bulk oxide glasses at room temperature, it gave a median 0.8 of the measured value, and 0.65 to 1.1 for eight in ten. About a quarter of those were measured as diffusivities, which we multiplied by our own heat capacities. For 19 oxide and nitride films the median was 0.8 too, but that range was 0.5 to 1.6, and it predicted the changes between one laboratory's films no better than assuming none. In–Zn and In–Ga–Zn oxides read 0.45 to 0.75, and no oxide of Hf or Zr could be checked. Other temperatures are nearly unchecked, and the cold values can be much lower still, as Si₃N₄'s was at 100 K.", "numerical_tests": "In tests on three to fourteen oxide cells each, other k-points, a higher cutoff or HSE06 moved the value at 300 K by under 2%. Twice the atoms moved Al₂O₃'s by 2%, and SiO₂'s by −1 ± 8%. VASP's force constants, with our own sum, agreed within 3% in two cells.", "at_300_k_w_per_m_k": 0.603, "its_standard_error_over_the_cells": 0.01, "by_cell_at_300_k_w_per_m_k": {"1": 0.625, "2": 0.634, "3": 0.586, "4": 0.561, "5": 0.633, "6": 0.581}, "thermal_diffusivity_at_300_k_mm2_per_s": 0.281, "by_temperature_w_per_m_k": {"100 K": 0.317, "150 K": 0.422, "200 K": 0.502, "250 K": 0.56, "300 K": 0.603, "400 K": 0.659, "500 K": 0.692, "600 K": 0.712}}, "minimum_thermal_conductivity": {"method": "Cahill and Pohl's formula, for comparison, with the speeds of sound from Voigt's averages of VASP's r²SCAN+rVV10 elastic constants. For those a learned potential proposed how the ions follow a strain.", "known_error": "For about 75 oxides and nitrides, the value at 300 K was a median 1.0 times the measured one, and 0.7 to 1.6 for eight in ten. Such cells' Young's moduli average about a fifth under the measured ones, so the speeds are probably a tenth low.", "longitudinal_and_transverse_speeds_km_per_s": [4.5, 2.37], "at_300_k_w_per_m_k": 0.81, "at_high_temperature_w_per_m_k": 0.89}, "thermodynamics": {"method": "Our harmonic sums over the same r²SCAN+rVV10 modes of our DFT code, at constant volume.", "known_error": "They weren't checked against measurements. They leave out anharmonicity, expansion, the glass transition and the configurational entropy.", "heat_capacity_j_per_g_k": {"100 K": 0.148, "150 K": 0.214, "200 K": 0.268, "250 K": 0.309, "300 K": 0.34, "400 K": 0.382, "500 K": 0.408, "600 K": 0.424}, "vibrational_entropy_at_300_k_j_per_k_and_mole_of_atoms": 20.0, "zero_point_energy_mev_per_atom": 74.7}, "vibrations": {"method": "Our sums over the same harmonic r²SCAN+rVV10 modes and Allen–Feldman diffusivities of our DFT code, with the cells pooled. A participation ratio is 1 where all atoms share a mode's energy equally.", "known_error": "They weren't checked against measurements. In four cells of various glasses, VASP's wavenumbers agreed within about 5 cm⁻¹ (root mean square). So small a cell describes the lowest band poorly, and overstates a localised mode's participation ratio.", "columns": ["per cent of the modes", "their mean diffusivity in mm²/s", "per cent of the conductivity at 300 K", "their mean participation ratio at Γ", "per cent of the infrared intensity at Γ, by the Born charges of every cell"], "by_wavenumber_per_cm": {"0 to 100": [11.6, 0.461, 26.1, 0.18, 1.0], "100 to 200": [17.2, 0.3, 24.3, 0.31, 4.7], "200 to 300": [14.4, 0.238, 15.0, 0.37, 10.0], "300 to 400": [12.6, 0.227, 11.2, 0.33, 14.9], "400 to 500": [12.1, 0.233, 9.5, 0.3, 16.6], "500 to 600": [10.7, 0.233, 7.2, 0.28, 14.3], "600 to 700": [6.2, 0.261, 3.8, 0.21, 8.9], "700 to 800": [4.3, 0.175, 1.4, 0.15, 5.9], "800 to 900": [3.7, 0.104, 0.5, 0.09, 6.5], "900 to 1000": [4.4, 0.113, 0.5, 0.09, 9.7], "1000 to 1100": [2.8, 0.15, 0.4, 0.07, 6.7], "1100 to 1200": [0.2, 0.142, 0.0, 0.04, 0.9]}}, "dielectric_response": {"method": "Perturbation theory in r²SCAN+rVV10 by our DFT code, on a shifted 2×2×2 mesh, with the ions' part from the harmonic modes at Γ. One soft mode can dominate that part in a cell, so these are medians over every cell.", "known_error": "These weren't themselves checked against measurements. In 356 oxide cells both constants were a median 2% above those of a method in VASP, whose static constant erred by about 25% against measured oxides. That one was 1.6 to 1.8 times too high for five of nine films with much La or Zr, and only 0.4 to 0.6 of the four highest measured constants, those of Nb₂O₅, SrTa₂O₆, LaLuO₃ and a bismuth borate.", "electronic_dielectric_constant": 3.55, "static_dielectric_constant": 15.2, "mean_born_charges_e": {"Ba": 2.81, "Hf": 4.74, "O": -2.21, "Si": 3.45, "Ti": 4.38}}, "run_times": ["r²SCAN+rVV10 relaxation, perturbation theory with a field and Allen–Feldman sums in our DFT code, 6 runs (97 to 103 atoms): 644 to 743 s each on 16 vCPUs (AMD EPYC)."]}